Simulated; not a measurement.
{"formula": "Mg2Hf2Pt3", "space_group": "R-3m", "property": "Bader charges", "method": {"name": "r²SCAN, with Bader's analysis of the density", "program": "our DFT code", "known_error": "In our tests on over 100 crystals, our DFT code's and VASP's mean charges of an element differed by 0.01 e in the median, and by about 0.3 e at most, in perchlorates, where our DFT code's match a calculation with all the electrons."}, "notes": ["Sites are numbered by element in the order of the structure's list, and are given only where an element's atoms differ by 0.05 e or more.", "A Bader charge is not an oxidation state: in a salt it's usually smaller, and in an alloy it also counts how the atoms share the space.", "Our own script averages the atoms' charges, and gives any maximum of the density on a bond between two like atoms of a non-metal or metalloid to those atoms.", "Electrons between the atoms, as in an electride, count as an atom's unless the density has a maximum there.", "The values leave out spin–orbit coupling."], "structure": {"cell": {"a": 4.598, "c": 21.698}, "sites": [["Mg", "6c", 0, 0, 0.1319], ["Hf", "6c", 0, 0, 0.3834], ["Pt", "3a", 0, 0, 0], ["Pt", "6c", 0, 0, 0.2573]], "relaxed_in": "r²SCAN", "starting_structure": "a calculated one from the Alexandria database"}, "values": {"mean_charges_e": {"Mg": 1.55, "Hf": 1.82, "Pt": -2.25}, "charges_of_unlike_sites_e": {"Pt1": -1.59, "Pt2": -2.57}, "mean_basin_volumes_Å3": {"Mg": 6.7, "Hf": 13.8, "Pt": 30.5}}, "ground_state": {"method": "r²SCAN", "program": "our DFT code", "energy_above_hull_meV_per_atom": 54, "magnetic_order": "none"}, "run_times": {"this_property": ["Our DFT code, r²SCAN single point with Bader charges (7 atoms, 864 k-points): 61 s on 4 vCPUs (Intel Xeon)."]}}